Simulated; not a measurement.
{"formula": "GdScH2Cl4", "space_group": "P-6m2", "property": "Mössbauer parameters", "of": {"nucleus": "155Gd"}, "method": {"name": "r²SCAN+rVV10", "program": "dft", "known_error": "In our tests its isomer shifts missed 17 measured ones by 0.02 mm/s on average, of a range of 0.7."}, "notes": ["The parameters are for atoms at rest. Velocities are for the γ ray of 86.5 keV. The coupling is eQVzz, for the ground level's tabulated quadrupole moment Q of +1270 mb (Stone, IAEA, INDC(NDS)-0833, 2021).", "The isomer shift is against a source in SmPd₃, from the density at the nucleus by a straight line that is fitted to the measured shifts of 17 sites. Thirteen of those sites are in closely related silicides, and none is in an oxide. In our tests on three metals, Vzz was 0.4 to 1.6 times the measured one.", "Spin–orbit coupling is left out, which can move the gradients at and beside Gd. In our tests it moved some heavy elements' by next to nothing, and Bi's in Bi₂Se₃ by over half.", "The gradients are those of the magnetic state, whose order, uneven filling of the orbitals or slight distortion can give a site a gradient or an asymmetry that the structure's symmetry forbids.", "The remaining notes are on the crystal's structure and ground state.", "The gap of a halide in r²SCAN+rVV10 is typically 25 to 35% too narrow, by our tests.", "r²SCAN+rVV10 can choose the wrong magnetic order, or give one to a crystal that really has none."], "structure": {"cell": {"a": 3.631, "c": 12.915}, "sites": [["Gd", "1a", 0, 0, 0], ["Sc", "1b", 0, 0, 0.5], ["H", "1c", "1/3", "2/3", 0], ["H", "1f", "2/3", "1/3", 0.5], ["Cl", "2h", "1/3", "2/3", 0.372], ["Cl", "2i", "2/3", "1/3", 0.1402]], "relaxed_in": "r²SCAN+rVV10", "starting_structure": "a calculated one from the Open Quantum Materials Database"}, "values": {"sites": {"Gd": {"isomer_shift_mm_per_s": 0.54, "quadrupole_coupling_mm_per_s": 5.05, "Vzz_1e21_V_per_m2": 11.5, "asymmetry": 0.01, "Vzz_axis": "along c"}}}, "ground_state": {"method": "r²SCAN+rVV10", "program": "dft", "energy_above_hull_meV_per_atom": 33, "magnetic_order": "antiferromagnetic"}, "notes_on_the_results": {"notes": ["No hyperfine field is given, since in our tests at Eu and Gd its contact part was 3 to 8 times the whole measured field."]}, "run_times": {"this_property": ["r²SCAN+rVV10 single point with electric field gradients (16 atoms, 150 k-points, spin-polarised): 50 s on 16 vCPUs (Intel Xeon)."]}}